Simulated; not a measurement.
{"film": "amorphous In–Ga oxide (In:Ga = 1:2)", "defect": "an oxygen vacancy", "method": "Plane-wave PAW DFT in VASP 6.6.1, with the potentials In_d, Ga_d_GW, Zn, O and H, at 450 eV, in a periodic amorphous cell of about 72 metal atoms, made self-consistent at the one k-point (¼, ¼, ¼). Each run begins with a rough one in PBEsol, which in a charged cell gives a BRMIX warning, as it starts from neutral atoms. Every run is a single point at a structure that r²SCAN relaxed in our DFT code, in a cell that a learned potential had quenched. A defect's structure is a minimum from a search about one site. It needn't be the lowest there, nor its charge the stable one. The cell has one defect for about 100 O, and a uniform background cancels any charge. Its O are matched to the perfect film's by the least movement, which also names any vacant site, and a distance from the defect is from the nearest of that site and its H. r²SCAN and LAK are meta-GGAs, and HSE06 is a screened hybrid. A shift is a core electron's binding energy, as XPS sees it, less its element's mean in the perfect cell. An initial-state shift has no hole, and is that of the depth of r²SCAN's 1s level, for the metals too. A shift with the hole comes from the cost in total energy of taking an electron from one atom's O 1s, In 3d, Ga 2p or Zn 2p shell and out of the cell, while the valence electrons relax, without spin, and the atoms and the other core electrons are held. That cost less the 1s level's depth is set against its mean over eight O, or two atoms of that metal, drawn at random from the perfect cell, and the difference is added to the initial-state shift. A defect's cell is aligned with the perfect one on the levels of the half of the atoms that lie furthest from the defect. The atoms described are any hydroxyl's O, the nearest metal to any H on metal and, where electrons are trapped, the nearby metal or pair of metals whose spheres gain most s electrons in r²SCAN. Beside an H, those must also match the metals that hold the electrons in our DFT code. If that leaves no O or no metal, the most changed one is added, which is that within 4 Å whose 1s level the defect moves most, up or down. In, Ga and Zn count as bonded to O within 2.65, 2.35 and 2.5 Å, and to H within 2.45, 2.2 and 2.25, and H to O within 1.3.", "film's_making": "The film is modelled by 8 cubic, periodic and stoichiometric cells of 180 atoms, with no surface and no hydrogen of their own. A learned potential cooled each from a melt, at 10 K/ps from 1,900 to 700 K, at no pressure. r²SCAN relaxed the cells to zero pressure, though a cube keeps a shear stress of about 1 GPa, and aged them: it put a vacancy (neutral, and +2) or a proton at each O, or a hydride beside each metal atom, relaxed, undid that and relaxed again, and kept any form that was over 0.04 eV lower with no O–O or metal–metal bond. A wider search can still find lower ones. A sputtered or ALD film isn't made so, and its structure may differ.", "known_errors": "An initial-state shift can have the wrong sign beside a defect: in our first 450 or so defects, r²SCAN's hole added 0.4 to 1.0 eV at a hydroxyl, and took 0.3 to 1.0 eV from a metal with trapped electrons, 0.2 ± 0.1 from a hydride's metal and 0.1 ± 0.2 from an O beside a vacancy. Beside a charged defect that was alone, with no free carriers, the shifts would be roughly 0.2 eV higher for each positive charge and lower for each negative one, which can be 100% of them, and that isn't added. The few drawn atoms leave the zero of the shifts with a hole unsure by about 0.04 eV, or 8% of a shift of 0.5 eV. In five defects' cells, a cutoff of 600 eV or four k-points moved r²SCAN's shifts by at most 0.01 eV, or 2% of their mean size. Between gases, such shifts were within about 5% of those of PySCF with all electrons, though each metal had only two or three gases. No larger cell was tried, and no second code has repeated a film.", "lab_check": "Against hydroxyls' measured O 1s shifts in eight crystalline hydroxides and oxyhydroxides, r²SCAN's were 14% (0.16 eV) off on average, mostly too small, which passes our bar of 25%. LAK's and HSE06's were 12% off. In amorphous InGaZnO₄, ZnGa₂O₄ and ZnAl₂O₄, seven separations of O 1s from a metal's line, less the same in that metal's own oxide, were 92% (0.23 eV) off in r²SCAN, which misses that bar, though the sources themselves scatter by 0.1 to 0.3 eV. The shifts of metal–metal bonds in GaSe and InSe had the right sign and were 33% too small, but are too few for a test. No shift at a vacancy or a hydride was checked.", "series": "XPS shifts: oxygen vacancies in amorphous In–Ga oxide (In:Ga = 1:2)", "cell": {"name": "cell 8, site 115", "atoms_with_no_defect": "In24 Ga48 O108", "side_Å": 13.18, "film's_density_g/cm³": 5.82}, "charge": "+2", "metals_about_the_vacant_site_in_the_perfect_film": "In2Ga", "atoms_within_4_Å_of_the_defect_or_described_below,_by_their_numbers_in_this_cell,_xyz_in_Å": "the vacant site: 0.00 0.00 0.00; In 19: -1.91 -1.10 0.10; In 3: 0.61 -1.02 -1.97; O 143: -1.47 -0.53 -1.91; O 110: -0.80 -1.64 1.83; O 133: -0.39 -2.60 -0.73; O 136: 2.45 -0.91 -1.02; Ga 59: 1.23 2.29 1.05; O 154: -0.55 2.73 0.90; O 172: 1.47 1.10 2.39; O 150: 1.19 1.01 -2.62; O 139: 2.25 2.13 -0.40; Ga 33: 0.30 -3.07 1.29; O 149: -3.26 0.38 1.02; Ga 64: 3.24 0.80 -1.06; O 83: -1.31 2.58 -2.10; Ga 63: 0.42 2.66 -2.49; In 12: -2.48 2.30 1.64; O 93: 2.09 -3.04 0.82", "about_this_form": ["The film doesn't go back once this defect is undone, so its changes include a lasting rearrangement."], "atoms": [{"line": "O 1s of atom 139", "is": "the most changed O within 4 Å", "neighbours_(and_how_many_O_each_metal_has)": "Ga at 1.78 Å (4 O), Ga at 1.79 Å (4 O)", "from_the_defect_Å": 3.12, "in_the_perfect_film": "Ga at 1.84 Å (4 O), Ga at 1.87 Å (5 O), Ga at 1.91 Å (4 O)", "moved_from_there_Å": 0.3, "initial-state_shift_in_r²SCAN_eV": -0.51, "of_which_the_change_from_the_perfect_film_eV": -1.16, "shift_with_the_hole_eV": {"r²SCAN": -0.44, "LAK": -0.46, "HSE06": -0.48}}, {"line": "In 3d of atom 19", "is": "the most changed metal within 4 Å", "neighbours": "O at 2.06, 2.12, 2.14, 2.21 and 2.29 Å; nearest metal In at 3.12 Å", "from_the_defect_Å": 2.2, "in_the_perfect_film": "O at 2.05, 2.09, 2.18, 2.22, 2.29 and 2.40 Å; nearest metal In at 3.06 Å", "moved_from_there_Å": 0.23, "initial-state_shift_in_r²SCAN_eV": 0.69, "of_which_the_change_from_the_perfect_film_eV": 0.72, "shift_with_the_hole_eV": {"r²SCAN": 0.61, "LAK": 0.59, "HSE06": 0.67}}], "other_atoms_within_4_Å": {"columns": "the atom (and its neighbours), its distance from the defect in Å, its initial-state shift in r²SCAN, and the change in that from the perfect film, in eV", "rows": ["In 3 (5 O, was 6 O) 2.30 0.49 0.67", "O 143 (In2Ga) 2.47 0.41 0.92", "O 110 (InGa2) 2.58 0.94 0.59", "O 133 (In2Ga2) 2.73 0.70 0.55", "O 136 (InGa2) 2.81 0.02 0.25", "Ga 59 (4 O) 2.81 -0.09 0.28", "O 154 (In2Ga) 2.92 0.00 0.20", "O 172 (In2Ga) 3.01 -0.11 0.16", "O 150 (InGa2, was InGa3) 3.05 -0.07 -0.32", "Ga 33 (5 O) 3.35 0.23 0.16", "O 149 (In4) 3.44 0.47 0.10", "Ga 64 (4 O, was 5 O) 3.50 -0.34 -0.39", "O 83 (Ga2) 3.58 -1.23 -0.26", "Ga 63 (4 O) 3.67 -0.40 -0.21", "In 12 (5 O) 3.76 0.51 0.12", "O 93 (In2Ga) 3.78 -0.57 0.06"]}, "initial-state_shifts_in_r²SCAN_of_the_cell's_107_O": {"mean_change_from_the_perfect_film_of_the_11_within_4_Å_eV": 0.1, "greatest_eV": {"here": 0.97, "at_the_same_sites_in_the_perfect_film": 0.97}, "number_over_+0.8_eV": {"here": 4, "at_the_same_sites_in_the_perfect_film": 3}}, "rough_addition_to_the_shifts_beside_the_defect_if_it_were_alone,_with_no_background_or_free_carriers,_as_a_point_charge_in_the_film's_calculated_static_permittivity_eV": 0.4, "mean_seconds_for_one_hole_on_16_vCPUs,_with_the_last_two_starting_from_r²SCAN's_orbitals": {"the start in PBEsol": 293, "r²SCAN": 468, "LAK": 626, "HSE06": 3520}, "run_times": ["r²SCAN ground state, with core levels and field gradients, in VASP, 2 runs (179 to 180 atoms): 574 to 852 s each on 16 vCPUs (AMD EPYC, Intel Xeon).", "single points with a core hole in r²SCAN, then LAK, then HSE06, in VASP, 2 runs (179 atoms): 4,213 to 5,606 s each on 16 vCPUs (AMD EPYC).", "LAK ground state, with core levels and field gradients, in VASP (179 atoms): 611 s on 16 vCPUs (Intel Xeon).", "HSE06 ground state, with core levels and field gradients, in VASP (179 atoms): 3,726 s on 16 vCPUs (AMD EPYC)."]}